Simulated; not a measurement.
{"formula": "Li4Al3Si3O12Cl", "space_group": "P-43n", "property": "effective masses", "method": {"name": "r²SCAN without spin–orbit coupling or phonons, as the bare bands' conductivity masses, averaged over each edge's carriers at 300 K", "program": "The DFT code and BoltzTraP2 26.3.1", "known_error": "We have no test on bands as narrow as its holes', whose masses depend strongly on the functional, and whose real carriers often hop as small polarons, while in our tests the electrons' masses of 12 semiconductors were 8% off HSE06's."}, "notes": ["The distance to the next band is the least at one k-point, among the states within 0.1 eV of the edge.", "A density-of-states mass gives the effective density of states at 300 K, and can lie under the conductivity mass where a band isn't parabolic.", "The remaining notes are on the crystal's structure and ground state.", "The gap in r²SCAN is typically 20 to 30% too narrow, by our tests."], "values": {"electron_mass_mₑ": 0.51, "electron_density_of_states_mass_mₑ": 0.51, "effective_density_of_conduction_states_at_300_K_per_cm3": 9.1e+18, "conduction_bottom_at": "Γ", "distance_to_the_next_conduction_band_eV": 1.76, "hole_mass_mₑ": 36, "hole_density_of_states_mass_mₑ": 29, "effective_density_of_valence_states_at_300_K_per_cm3": 3.9e+21, "valence_top_at": "Γ", "distance_to_the_next_valence_band_eV": 0.0}, "structure": {"cell": {"a": 8.425}, "sites": [["Li", "8e", 0.1743, 0.1743, 0.1743], ["Al", "6c", 0.25, 0.5, 0], ["Si", "6d", 0.25, 0, 0.5], ["O", "24i", 0.0927, 0.3683, 0.6433], ["Cl", "2a", 0, 0, 0]], "relaxed_in": "r²SCAN", "starting_structure": "a calculated one from the Materials Project"}, "ground_state": {"method": "r²SCAN", "program": "dft", "energy_above_hull_meV_per_atom": 5, "magnetic_order": "none"}, "notes_on_the_results": {"notes": ["Three bands meet at the valence top."]}, "run_times": {"this_property": ["r²SCAN single point with band energies, 5 runs (46 atoms, 3×3×3 k-mesh): from 11 s (bands at 10 k-points) to 1.9 min (bands at 320 k-points) on 16 vCPUs (AMD EPYC), summing to 4.5 min.", "BoltzTraP2, band interpolation and Boltzmann transport (46 atoms, 16 bands, 52 irreducible k-points): 5 s on 4 vCPUs (AMD EPYC).", "Together these used 73 vCPU-minutes."]}}